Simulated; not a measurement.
{"material": "amorphous Ti₀.₇Zr₀.₃O₂ on GaN", "family": "amorphous insulators on GaN and silicon carbide", "design": {"channel": "GaN", "host": "Ti", "guest": "Zr", "share": 0.3, "nitrogen": 0}, "what": "one cell of amorphous Ti₀.₇Zr₀.₃O₂", "formula": "Ti24Zr10O68", "method": "Quenched from the melt with the learned potential PET-MAD, which also gave the vibrations, and relaxed with its cell in r²SCAN (our DFT code). The gap with vibrations is from one snapshot, so its difference from the gap at rest is noisy. A gap is at Γ. It passes over one filled level for every 20 anions, and up to as many empty ones that are spread over fewer than ten atoms. The number of empty levels that are passed over is 2 in r²SCAN, 1 in HSE06, and in dielectric-dependent PBE0 1 at rest and 1 in the snapshot. So those four gaps may not all end on the same level. With 1 empty level passed over in each, and the same filled ones, the gaps would be 3.43, 4.65, 5.11 and 4.75 eV. Our DFT code is version 0.2.0, and VASP is version 6.6.1, in our patched build r10. PET-MAD gives forces in two ways, as the gradient of its energy and by a quicker direct prediction, which needn't agree with it. This cell was quenched with the gradient, and the glasses in the method's own check against measurements with the direct forces. The optical permittivity is from r²SCAN in VASP.", "check_against_measurements": {"summary": "Barriers for holes were compared with 18 photoemission values from three groups, mostly of simple oxides on GaN. A change of insulator within one group's values was 0.63 eV off, against 1.03 eV for predicting no change, but among the metal oxides alone it was hardly better than predicting no change. Barriers for electrons failed the same check (1.6 eV off, no better than no change), and oxynitrides, the interface's own dipole and the other properties are unchecked.", "properties": {"barrier for holes": {"bar": "missed, with an error in a change of 0.63 eV, where 0.5 was allowed and predicting no change gives 1.03", "least_change_taken_as_resolved": "0.65 eV"}}, "failed": {"barrier for electrons": "an error in a change of 1.63 eV, against a bar of 0.50 and 1.60 for predicting no change"}}, "known_limit": "Against 12 measured cases on GaN and SiC, ten of this method's conduction edges were within about 0.8 eV, as often high as low. MgO's was about 3 eV too low, and that of an oxide of Al and Ti 1.5 eV too high. So a change in the barrier for electrons between insulators was no better than predicting none.", "caveats": ["By our own rule, a cell is partly crystallised if its cations' strongest Bragg peak is over half a perfect crystal's. Glassy ones have 0.15 to 0.4 of it, and some lie between.", "The hybrid's gaps of these glasses can miss those of real films by about 2 eV either way. Silica's is 9.9 eV against a measured 8.9 (Afanas'ev and Stesmans, 2000), and MgO's barriers on GaN are 2.3 eV for holes and 0.1 for electrons, against a measured 1.2 and 2.8 (Supardan and colleagues, 2019)."], "quench_ps": 14.7, "partly_crystallised": false, "density_g_cm3": 3.687, "optical_permittivity_zz": 4.575, "gap_ev": {"r2scan": 3.506, "hse06": 4.646, "dielectric_dependent_pbe0": 5.111, "dielectric_dependent_pbe0_with_vibrations": 4.745}, "cations": {"Ti": {"anions_around": 5.417, "median_bond_angstrom": 1.917}, "Zr": {"anions_around": 6.6, "median_bond_angstrom": 2.132}}, "largest_force_left_ev_angstrom": 0.039, "structure_from_learned_potential": {"lattice_angstrom": [[11.285, 0.0, 0.0], [0.0, 11.285, 0.0], [0.0, 0.0, 11.285]], "sites_fractional": [["O", 0.6284, 0.5026, 0.8559], ["O", 0.5945, 0.5524, 0.3079], ["O", 0.1632, 0.7662, 0.975], ["O", 0.7907, 0.3898, 0.3591], ["Zr", 0.7873, 0.8074, 0.8668], ["O", 0.6983, 0.2473, 0.8976], ["O", 0.4888, 0.9482, 0.0719], ["O", 0.4051, 0.8221, 0.6711], ["O", 0.6262, 0.2552, 0.4647], ["Zr", 0.8116, 0.7496, 0.5934], ["Ti", 0.2794, 0.9136, 0.7211], ["Ti", 0.7712, 0.5053, 0.7394], ["O", 0.2149, 0.9948, 0.3338], ["O", 0.4673, 0.5868, 0.7209], ["Ti", 0.6285, 0.4347, 0.4215], ["O", 0.8933, 0.9542, 0.8646], ["O", 0.5282, 0.3412, 0.2828], ["Ti", 0.7408, 0.0267, 0.5575], ["Zr", 0.6666, 0.9536, 0.108], ["O", 0.7262, 0.6784, 0.7409], ["O", 0.8401, 0.1379, 0.5116], ["O", 0.9901, 0.1644, 0.9926], ["O", 0.0827, 0.149, 0.4806], ["O", 0.6592, 0.119, 0.6776], ["Ti", 0.1364, 0.2389, 0.085], ["O", 0.6554, 0.1043, 0.222], ["Ti", 0.1303, 0.995, 0.4696], ["Ti", 0.4814, 0.5646, 0.8982], ["O", 0.999, 0.27, 0.194], ["O", 0.2214, 0.3718, 0.1047], ["O", 0.8465, 0.4544, 0.8668], ["O", 0.0241, 0.8771, 0.3875], ["O", 0.3651, 0.967, 0.8509], ["O", 0.0769, 0.5613, 0.486], ["Zr", 0.3261, 0.9971, 0.2046], ["Ti", 0.8821, 0.3886, 0.2258], ["O", 0.7835, 0.2854, 0.1272], ["Ti", 0.6161, 0.8703, 0.3986], ["Ti", 0.4924, 0.4836, 0.2092], ["Zr", 0.0601, 0.6922, 0.3631], ["Zr", 0.2208, 0.4511, 0.9408], ["O", 0.4935, 0.7295, 0.9109], ["Ti", 0.3623, 0.7175, 0.3427], ["O", 0.4259, 0.1099, 0.2931], ["O", 0.8962, 0.0254, 0.2208], ["Zr", 0.9572, 0.6267, 0.1067], ["Ti", 0.8818, 0.8913, 0.3075], ["Ti", 0.9721, 0.2131, 0.5746], ["Ti", 0.0709, 0.6901, 0.8611], ["O", 0.5525, 0.4773, 0.0573], ["O", 0.8928, 0.6828, 0.4491], ["O", 0.4188, 0.6506, 0.4819], ["O", 0.4608, 0.2772, 0.6958], ["O", 0.9579, 0.5235, 0.2909], ["O", 0.5236, 0.432, 0.5463], ["O", 0.7954, 0.8945, 0.4582], ["O", 0.7218, 0.3644, 0.6753], ["O", 0.2639, 0.4331, 0.6087], ["O", 0.7723, 0.9136, 0.6792], ["O", 0.3658, 0.5883, 0.2384], ["O", 0.3348, 0.5836, 0.0038], ["O", 0.9055, 0.5449, 0.6431], ["Ti", 0.4061, 0.4289, 0.6709], ["Ti", 0.8842, 0.5089, 0.4616], ["O", 0.0854, 0.5579, 0.9958], ["Zr", 0.0897, 0.4638, 0.631], ["O", 0.1582, 0.2808, 0.9165], ["O", 0.6068, 0.0233, 0.4524], ["O", 0.9236, 0.7602, 0.2215], ["O", 0.3752, 0.4381, 0.8441], ["O", 0.3101, 0.8115, 0.1745], ["O", 0.1259, 0.0448, 0.7943], ["O", 0.7291, 0.8059, 0.0313], ["O", 0.9088, 0.1529, 0.7434], ["O", 0.8338, 0.4965, 0.1027], ["O", 0.7289, 0.5379, 0.5097], ["O", 0.4678, 0.8476, 0.3419], ["O", 0.1236, 0.6502, 0.1971], ["O", 0.2268, 0.1121, 0.1122], ["O", 0.1331, 0.5552, 0.7847], ["Ti", 0.4878, 0.8914, 0.9159], ["Ti", 0.4899, 0.7035, 0.6095], ["O", 0.2229, 0.749, 0.404], ["O", 0.7053, 0.8645, 0.2617], ["O", 0.6368, 0.9473, 0.8743], ["O", 0.2463, 0.983, 0.5822], ["Ti", 0.2432, 0.6914, 0.0934], ["O", 0.9442, 0.7642, 0.74], ["Ti", 0.0096, 0.9244, 0.7425], ["Ti", 0.0545, 0.1809, 0.8277], ["Zr", 0.7165, 0.3991, 0.9823], ["Ti", 0.5648, 0.1731, 0.3262], ["O", 0.9248, 0.7071, 0.9489], ["O", 0.1506, 0.8183, 0.7583], ["O", 0.7737, 0.0681, 0.0206], ["O", 0.0761, 0.2872, 0.6984], ["Ti", 0.6042, 0.2698, 0.6267], ["O", 0.9629, 0.364, 0.5178], ["O", 0.0039, 0.9589, 0.594], ["Zr", 0.7579, 0.0948, 0.8341], ["Ti", 0.88, 0.1506, 0.1146], ["O", 0.6271, 0.767, 0.5329]]}, "structure_after_r2scan": {"lattice_angstrom": [[11.193, 0.398, 0.048], [0.398, 11.136, -0.045], [0.048, -0.045, 11.392]], "sites_fractional": [["O", 0.6319, 0.5043, 0.8469], ["O", 0.5901, 0.5588, 0.2936], ["O", 0.195, 0.7222, 0.977], ["O", 0.7889, 0.3876, 0.3507], ["Zr", 0.7893, 0.7988, 0.8719], ["O", 0.7313, 0.2539, 0.8803], ["O", 0.4823, 0.9454, 0.0713], ["O", 0.4367, 0.8416, 0.7264], ["O", 0.6202, 0.2669, 0.4546], ["Zr", 0.833, 0.7661, 0.5912], ["Ti", 0.2697, 0.9162, 0.7431], ["Ti", 0.7702, 0.5169, 0.7288], ["O", 0.2258, 0.9944, 0.348], ["O", 0.4704, 0.6016, 0.7265], ["Ti", 0.627, 0.4471, 0.4101], ["O", 0.8856, 0.9471, 0.8695], ["O", 0.5135, 0.3507, 0.2689], ["Ti", 0.7351, 0.0416, 0.5476], ["Zr", 0.658, 0.9513, 0.1041], ["O", 0.7156, 0.6945, 0.7316], ["O", 0.835, 0.149, 0.5062], ["O", 0.9836, 0.1604, 0.9779], ["O", 0.0768, 0.1122, 0.5119], ["O", 0.654, 0.1336, 0.6718], ["Ti", 0.1311, 0.2186, 0.08], ["O", 0.6413, 0.1062, 0.2161], ["Ti", 0.14, 0.9561, 0.4692], ["Ti", 0.484, 0.5605, 0.9121], ["O", 0.9949, 0.2541, 0.1853], ["O", 0.2251, 0.3385, 0.1109], ["O", 0.8553, 0.4728, 0.8517], ["O", 0.0224, 0.8815, 0.3675], ["O", 0.345, 0.9795, 0.8754], ["O", 0.078, 0.5573, 0.4779], ["Zr", 0.3369, 0.9926, 0.2106], ["Ti", 0.8802, 0.3808, 0.2185], ["O", 0.7764, 0.2868, 0.1211], ["Ti", 0.6127, 0.8782, 0.3996], ["Ti", 0.4856, 0.4917, 0.1961], ["Zr", 0.06, 0.6898, 0.3605], ["Zr", 0.23, 0.4305, 0.9601], ["O", 0.473, 0.7236, 0.9368], ["Ti", 0.3607, 0.7351, 0.3646], ["O", 0.4117, 0.126, 0.293], ["O", 0.8836, 0.0206, 0.2017], ["Zr", 0.9635, 0.6159, 0.108], ["Ti", 0.875, 0.8928, 0.2981], ["Ti", 0.9659, 0.2108, 0.5755], ["Ti", 0.0792, 0.6866, 0.864], ["O", 0.5727, 0.4795, 0.0513], ["O", 0.8895, 0.6875, 0.4372], ["O", 0.4298, 0.6991, 0.509], ["O", 0.476, 0.3067, 0.7072], ["O", 0.9562, 0.5144, 0.2842], ["O", 0.521, 0.4498, 0.5433], ["O", 0.7973, 0.9078, 0.4516], ["O", 0.737, 0.3721, 0.6599], ["O", 0.2633, 0.4364, 0.6107], ["O", 0.7835, 0.9365, 0.6746], ["O", 0.362, 0.6002, 0.2713], ["O", 0.3571, 0.5399, 0.0563], ["O", 0.8992, 0.5612, 0.6272], ["Ti", 0.4072, 0.4535, 0.67], ["Ti", 0.8839, 0.5092, 0.4492], ["O", 0.0844, 0.5294, 0.996], ["Zr", 0.0861, 0.464, 0.6265], ["O", 0.1628, 0.2679, 0.9138], ["O", 0.5974, 0.0363, 0.4468], ["O", 0.9229, 0.7546, 0.2193], ["O", 0.3682, 0.4626, 0.8476], ["O", 0.3046, 0.811, 0.1918], ["O", 0.1296, 0.0389, 0.7797], ["O", 0.7259, 0.7961, 0.0328], ["O", 0.9196, 0.1217, 0.7309], ["O", 0.8439, 0.4897, 0.0926], ["O", 0.7235, 0.5439, 0.4928], ["O", 0.4636, 0.8642, 0.3382], ["O", 0.1289, 0.6386, 0.1979], ["O", 0.2158, 0.0834, 0.1102], ["O", 0.1209, 0.5549, 0.7779], ["Ti", 0.4774, 0.8883, 0.9071], ["Ti", 0.5161, 0.7254, 0.6365], ["O", 0.2113, 0.7632, 0.4226], ["O", 0.7, 0.8672, 0.261], ["O", 0.63, 0.9412, 0.8703], ["O", 0.2531, 0.9449, 0.5909], ["Ti", 0.2618, 0.6785, 0.1158], ["O", 0.9404, 0.7598, 0.751], ["Ti", 0.9975, 0.9269, 0.7362], ["Ti", 0.0547, 0.1803, 0.8232], ["Zr", 0.7328, 0.405, 0.9695], ["Ti", 0.5517, 0.1822, 0.3217], ["O", 0.9382, 0.7121, 0.9598], ["O", 0.1472, 0.8179, 0.777], ["O", 0.7536, 0.0695, 0.0117], ["O", 0.0559, 0.2925, 0.703], ["Ti", 0.6099, 0.2919, 0.6173], ["O", 0.9685, 0.364, 0.5087], ["O", 0.0012, 0.888, 0.5858], ["Zr", 0.7524, 0.0849, 0.8233], ["Ti", 0.8671, 0.144, 0.096], ["O", 0.6411, 0.788, 0.5365]]}, "run_times": ["r²SCAN and HSE06 on the channel's crystal in our DFT code (4 atoms): 11 s on 16 vCPUs (Intel Xeon).", "melt and quench of the insulator on the channel with PET-MAD, 10 runs (285 atoms): 976 to 1,726 s each on 16 vCPUs (AMD EPYC, Intel Xeon).", "r²SCAN relaxation of the stack in our DFT code, 10 runs (375 atoms): 345 to 921 s each on 16 vCPUs (AMD EPYC, Intel Xeon).", "melt, quench and vibrations of the glass with PET-MAD, on its energy's gradient, 6 runs (102 atoms): 3,363 to 4,327 s each on 4 vCPUs (AMD EPYC).", "r²SCAN relaxation of the glass in our DFT code, 6 runs (102 atoms): 132 to 402 s each on 16 vCPUs (AMD EPYC).", "levels of the glass in our DFT code, once with HSE06 and twice with dielectric-dependent PBE0, 6 runs (102 atoms): 235 to 548 s each on 16 vCPUs (AMD EPYC)."]}